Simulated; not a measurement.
{"material": "amorphous La₀.₈Be₀.₂O₁.₄ on 4H-SiC", "family": "amorphous insulators on GaN and silicon carbide", "design": {"channel": "4H-SiC", "host": "La", "guest": "Be", "share": 0.2, "nitrogen": 0}, "what": "one periodic stack of amorphous La₀.₈Be₀.₂O₁.₄ and 4H-SiC(0001), with two interfaces", "formula": "Be8La32C120H24O68Si120", "method": "Quenched from the melt with the learned potential PET-MAD, and partly relaxed in r²SCAN with the channel's inner planes held. The barriers use this stack's line-up, HSE06 edges for the channel, and dielectric-dependent PBE0 edges for the vibrating glass. The channel is two mirrored halves, whose backs are capped with hydrogen and face each other across a gap.", "check_against_measurements": {"summary": "Barriers for holes were compared with 18 photoemission values from three groups, mostly of simple oxides on GaN. A change of insulator within one group's values was 0.63 eV off, against 1.03 eV for predicting no change, but among the metal oxides alone it was hardly better than predicting no change. Barriers for electrons failed the same check (1.6 eV off, no better than no change), and oxynitrides, the interface's own dipole and the other properties are unchecked.", "properties": {"barrier for holes": {"bar": "missed, with an error in a change of 0.63 eV, where 0.5 was allowed and predicting no change gives 1.03", "least_change_taken_as_resolved": "0.65 eV"}}, "failed": {"barrier for electrons": "an error in a change of 1.63 eV, against a bar of 0.50 and 1.60 for predicting no change"}}, "known_limit": "Against 12 measured cases on GaN and SiC, ten of this method's conduction edges were within about 0.8 eV, as often high as low. MgO's was about 3 eV too low, and that of an oxide of Al and Ti 1.5 eV too high. So a change in the barrier for electrons between insulators was no better than predicting none.", "caveats": ["By our own rule, a cell is partly crystallised if its cations' strongest Bragg peak is over half a perfect crystal's. Glassy ones have 0.15 to 0.4 of it, and some lie between.", "The hybrid's gaps of these glasses can miss those of real films by about 2 eV either way. Silica's is 9.9 eV against a measured 8.9 (Afanas'ev and Stesmans, 2000), and MgO's barriers on GaN are 2.3 eV for holes and 0.1 for electrons, against a measured 1.2 and 2.8 (Supardan and colleagues, 2019)."], "quench_ps": 13.8, "partly_crystallised": false, "strongest_bragg_peak_of_the_cations": 0.368, "barriers_ev": {"electrons": 0.567, "holes": 1.532}, "r2scan_gap_at_one_k_point_ev": 1.472, "largest_force_left_ev_angstrom": 0.185, "structure_from_learned_potential": {"lattice_angstrom": [[9.228, 5.328, 0.0], [-9.228, 5.328, 0.0], [0.0, 0.0, 46.625]], "sites_fractional": [["Si", 0.9986, 0.5011, 0.5869], ["Si", 0.1711, 0.8385, 0.5874], ["Si", 0.9954, 0.9948, 0.5877], ["Si", 0.1669, 0.3348, 0.5851], ["Si", 0.3261, 0.6609, 0.5892], ["Si", 0.3324, 0.1707, 0.5877], ["Si", 0.499, 0.5016, 0.5858], ["Si", 0.6655, 0.8319, 0.588], ["Si", 0.5032, 0.9997, 0.5899], ["Si", 0.6654, 0.3357, 0.5904], ["Si", 0.8329, 0.6681, 0.5872], ["Si", 0.8357, 0.1665, 0.5896], ["C", 0.166, 0.6684, 0.5743], ["C", 0.3384, 0.0053, 0.5751], ["C", 0.1629, 0.164, 0.5744], ["C", 0.3328, 0.5014, 0.5729], ["C", 0.4966, 0.8299, 0.5761], ["C", 0.5003, 0.3341, 0.5743], ["C", 0.6666, 0.6674, 0.5738], ["C", 0.8316, 0.9994, 0.5745], ["C", 0.6685, 0.1685, 0.5763], ["C", 0.8312, 0.5002, 0.575], ["C", 0.001, 0.833, 0.5739], ["C", 0.9985, 0.3333, 0.574], ["Si", 0.1668, 0.667, 0.5338], ["Si", 0.3349, 0.0013, 0.5342], ["Si", 0.1658, 0.1657, 0.5336], ["Si", 0.3333, 0.5009, 0.5331], ["Si", 0.499, 0.8325, 0.5345], ["Si", 0.5004, 0.333, 0.5338], ["Si", 0.6667, 0.667, 0.5335], ["Si", 0.8329, 0.0002, 0.534], ["Si", 0.6669, 0.1671, 0.5348], ["Si", 0.8326, 0.4997, 0.5341], ["Si", 0.0001, 0.8332, 0.5336], ["Si", 0.9991, 0.3329, 0.5336], ["C", 0.1667, 0.5, 0.5204], ["C", 0.3333, 0.8333, 0.5204], ["C", 0.1667, 1.0, 0.5204], ["C", 0.3333, 0.3333, 0.5204], ["C", 0.5, 0.6667, 0.5204], ["C", 0.5, 0.1667, 0.5204], ["C", 0.6667, 0.5, 0.5204], ["C", 0.8333, 0.8333, 0.5204], ["C", 0.6667, 1.0, 0.5204], ["C", 0.8333, 0.3333, 0.5204], ["C", 0.0, 0.6667, 0.5204], ["C", 0.0, 0.1667, 0.5204], ["Si", 0.1667, 0.5, 0.4798], ["Si", 0.3333, 0.8333, 0.4798], ["Si", 0.1667, 1.0, 0.4798], ["Si", 0.3333, 0.3333, 0.4798], ["Si", 0.5, 0.6667, 0.4798], ["Si", 0.5, 0.1667, 0.4798], ["Si", 0.6667, 0.5, 0.4798], ["Si", 0.8333, 0.8333, 0.4798], ["Si", 0.6667, 1.0, 0.4798], ["Si", 0.8333, 0.3333, 0.4798], ["Si", 0.0, 0.6667, 0.4798], ["Si", 0.0, 0.1667, 0.4798], ["C", 0.1667, 0.6667, 0.4662], ["C", 0.3333, 0.0, 0.4662], ["C", 0.1667, 0.1667, 0.4662], ["C", 0.3333, 0.5, 0.4662], ["C", 0.5, 0.8333, 0.4662], ["C", 0.5, 0.3333, 0.4662], ["C", 0.6667, 0.6667, 0.4662], ["C", 0.8333, 0.0, 0.4662], ["C", 0.6667, 0.1667, 0.4662], ["C", 0.8333, 0.5, 0.4662], ["C", 0.0, 0.8333, 0.4662], ["C", 0.0, 0.3333, 0.4662], ["Si", 0.1667, 0.6667, 0.4257], ["Si", 0.3333, 0.0, 0.4257], ["Si", 0.1667, 0.1667, 0.4257], ["Si", 0.3333, 0.5, 0.4257], ["Si", 0.5, 0.8333, 0.4257], ["Si", 0.5, 0.3333, 0.4257], ["Si", 0.6667, 0.6667, 0.4257], ["Si", 0.8333, 0.0, 0.4257], ["Si", 0.6667, 0.1667, 0.4257], ["Si", 0.8333, 0.5, 0.4257], ["Si", 0.0, 0.8333, 0.4257], ["Si", 0.0, 0.3333, 0.4257], ["C", 1.0, 0.5, 0.4124], ["C", 0.1667, 0.8333, 0.4124], ["C", 0.0, 0.0, 0.4124], ["C", 0.1667, 0.3333, 0.4124], ["C", 0.3333, 0.6667, 0.4124], ["C", 0.3333, 0.1667, 0.4124], ["C", 0.5, 0.5, 0.4124], ["C", 0.6667, 0.8333, 0.4124], ["C", 0.5, 1.0, 0.4124], ["C", 0.6667, 0.3333, 0.4124], ["C", 0.8333, 0.6667, 0.4124], ["C", 0.8333, 0.1667, 0.4124], ["Si", 1.0, 0.5, 0.3718], ["Si", 0.1667, 0.8333, 0.3718], ["Si", 0.0, 0.0, 0.3718], ["Si", 0.1667, 0.3333, 0.3718], ["Si", 0.3333, 0.6667, 0.3718], ["Si", 0.3333, 0.1667, 0.3718], ["Si", 0.5, 0.5, 0.3718], ["Si", 0.6667, 0.8333, 0.3718], ["Si", 0.5, 1.0, 0.3718], ["Si", 0.6667, 0.3333, 0.3718], ["Si", 0.8333, 0.6667, 0.3718], ["Si", 0.8333, 0.1667, 0.3718], ["C", 0.1667, 0.6667, 0.3582], ["C", 0.3333, 0.0, 0.3582], ["C", 0.1667, 0.1667, 0.3582], ["C", 0.3333, 0.5, 0.3582], ["C", 0.5, 0.8333, 0.3582], ["C", 0.5, 0.3333, 0.3582], ["C", 0.6667, 0.6667, 0.3582], ["C", 0.8333, 0.0, 0.3582], ["C", 0.6667, 0.1667, 0.3582], ["C", 0.8333, 0.5, 0.3582], ["C", 0.0, 0.8333, 0.3582], ["C", 0.0, 0.3333, 0.3582], ["H", 0.1667, 0.6667, 0.3353], ["H", 0.3333, 0.0, 0.3353], ["H", 0.1667, 0.1667, 0.3353], ["H", 0.3333, 0.5, 0.3353], ["H", 0.5, 0.8333, 0.3353], ["H", 0.5, 0.3333, 0.3353], ["H", 0.6667, 0.6667, 0.3353], ["H", 0.8333, 0.0, 0.3353], ["H", 0.6667, 0.1667, 0.3353], ["H", 0.8333, 0.5, 0.3353], ["H", 0.0, 0.8333, 0.3353], ["H", 0.0, 0.3333, 0.3353], ["Si", 0.9994, 0.4972, 0.0007], ["Si", 0.1636, 0.8297, 0.9988], ["Si", 0.9951, 0.9992, 0.9995], ["Si", 0.1635, 0.3307, 0.9985], ["Si", 0.3331, 0.6671, 0.9978], ["Si", 0.3321, 0.1688, 0.0024], ["Si", 0.5069, 0.5051, 0.9992], ["Si", 0.6644, 0.8376, 0.9979], ["Si", 0.4977, 0.0074, 0.9982], ["Si", 0.669, 0.3399, 0.0012], ["Si", 0.8352, 0.6698, 0.0009], ["Si", 0.8275, 0.1678, 0.0006], ["C", 0.1673, 0.6662, 0.013], ["C", 0.3295, 0.9985, 0.0132], ["C", 0.1627, 0.1662, 0.0134], ["C", 0.3343, 0.4996, 0.0115], ["C", 0.4978, 0.8372, 0.0118], ["C", 0.5005, 0.3368, 0.0139], ["C", 0.668, 0.672, 0.0133], ["C", 0.8302, 0.001, 0.0133], ["C", 0.6628, 0.1699, 0.0138], ["C", 0.8355, 0.5033, 0.0146], ["C", 0.0009, 0.8354, 0.0133], ["C", 0.9993, 0.3311, 0.0138], ["Si", 0.1673, 0.667, 0.0536], ["Si", 0.3327, 0.9996, 0.0538], ["Si", 0.1661, 0.1666, 0.054], ["Si", 0.3335, 0.5, 0.053], ["Si", 0.4995, 0.8341, 0.053], ["Si", 0.4998, 0.3338, 0.0543], ["Si", 0.6668, 0.668, 0.0537], ["Si", 0.8326, 0.9997, 0.0537], ["Si", 0.6657, 0.1668, 0.0541], ["Si", 0.8339, 0.5006, 0.0544], ["Si", 0.0003, 0.8337, 0.0538], ["Si", 0.0002, 0.3327, 0.054], ["C", 0.1667, 0.5, 0.0674], ["C", 0.3333, 0.8333, 0.0674], ["C", 0.1667, 1.0, 0.0674], ["C", 0.3333, 0.3333, 0.0674], ["C", 0.5, 0.6667, 0.0674], ["C", 0.5, 0.1667, 0.0674], ["C", 0.6667, 0.5, 0.0674], ["C", 0.8333, 0.8333, 0.0674], ["C", 0.6667, 1.0, 0.0674], ["C", 0.8333, 0.3333, 0.0674], ["C", 0.0, 0.6667, 0.0674], ["C", 0.0, 0.1667, 0.0674], ["Si", 0.1667, 0.5, 0.108], ["Si", 0.3333, 0.8333, 0.108], ["Si", 0.1667, 1.0, 0.108], ["Si", 0.3333, 0.3333, 0.108], ["Si", 0.5, 0.6667, 0.108], ["Si", 0.5, 0.1667, 0.108], ["Si", 0.6667, 0.5, 0.108], ["Si", 0.8333, 0.8333, 0.108], ["Si", 0.6667, 1.0, 0.108], ["Si", 0.8333, 0.3333, 0.108], ["Si", 0.0, 0.6667, 0.108], ["Si", 0.0, 0.1667, 0.108], ["C", 0.1667, 0.6667, 0.1215], ["C", 0.3333, 0.0, 0.1215], ["C", 0.1667, 0.1667, 0.1215], ["C", 0.3333, 0.5, 0.1215], ["C", 0.5, 0.8333, 0.1215], ["C", 0.5, 0.3333, 0.1215], ["C", 0.6667, 0.6667, 0.1215], ["C", 0.8333, 0.0, 0.1215], ["C", 0.6667, 0.1667, 0.1215], ["C", 0.8333, 0.5, 0.1215], ["C", 0.0, 0.8333, 0.1215], ["C", 0.0, 0.3333, 0.1215], ["Si", 0.1667, 0.6667, 0.162], ["Si", 0.3333, 0.0, 0.162], ["Si", 0.1667, 0.1667, 0.162], ["Si", 0.3333, 0.5, 0.162], ["Si", 0.5, 0.8333, 0.162], ["Si", 0.5, 0.3333, 0.162], ["Si", 0.6667, 0.6667, 0.162], ["Si", 0.8333, 0.0, 0.162], ["Si", 0.6667, 0.1667, 0.162], ["Si", 0.8333, 0.5, 0.162], ["Si", 0.0, 0.8333, 0.162], ["Si", 0.0, 0.3333, 0.162], ["C", 1.0, 0.5, 0.1754], ["C", 0.1667, 0.8333, 0.1754], ["C", 0.0, 0.0, 0.1754], ["C", 0.1667, 0.3333, 0.1754], ["C", 0.3333, 0.6667, 0.1754], ["C", 0.3333, 0.1667, 0.1754], ["C", 0.5, 0.5, 0.1754], ["C", 0.6667, 0.8333, 0.1754], ["C", 0.5, 1.0, 0.1754], ["C", 0.6667, 0.3333, 0.1754], ["C", 0.8333, 0.6667, 0.1754], ["C", 0.8333, 0.1667, 0.1754], ["Si", 1.0, 0.5, 0.216], ["Si", 0.1667, 0.8333, 0.216], ["Si", 0.0, 0.0, 0.216], ["Si", 0.1667, 0.3333, 0.216], ["Si", 0.3333, 0.6667, 0.216], ["Si", 0.3333, 0.1667, 0.216], ["Si", 0.5, 0.5, 0.216], ["Si", 0.6667, 0.8333, 0.216], ["Si", 0.5, 1.0, 0.216], ["Si", 0.6667, 0.3333, 0.216], ["Si", 0.8333, 0.6667, 0.216], ["Si", 0.8333, 0.1667, 0.216], ["C", 0.1667, 0.6667, 0.2295], ["C", 0.3333, 0.0, 0.2295], ["C", 0.1667, 0.1667, 0.2295], ["C", 0.3333, 0.5, 0.2295], ["C", 0.5, 0.8333, 0.2295], ["C", 0.5, 0.3333, 0.2295], ["C", 0.6667, 0.6667, 0.2295], ["C", 0.8333, 0.0, 0.2295], ["C", 0.6667, 0.1667, 0.2295], ["C", 0.8333, 0.5, 0.2295], ["C", 0.0, 0.8333, 0.2295], ["C", 0.0, 0.3333, 0.2295], ["H", 0.1667, 0.6667, 0.2525], ["H", 0.3333, 0.0, 0.2525], ["H", 0.1667, 0.1667, 0.2525], ["H", 0.3333, 0.5, 0.2525], ["H", 0.5, 0.8333, 0.2525], ["H", 0.5, 0.3333, 0.2525], ["H", 0.6667, 0.6667, 0.2525], ["H", 0.8333, 0.0, 0.2525], ["H", 0.6667, 0.1667, 0.2525], ["H", 0.8333, 0.5, 0.2525], ["H", 0.0, 0.8333, 0.2525], ["H", 0.0, 0.3333, 0.2525], ["O", 0.4466, 0.8588, 0.8506], ["La", 0.0339, 0.7611, 0.6593], ["O", 0.612, 0.2911, 0.8786], ["La", 0.774, 0.7877, 0.926], ["O", 0.3257, 0.193, 0.623], ["O", 0.922, 0.3627, 0.9087], ["O", 0.1498, 0.8123, 0.8121], ["La", 0.3778, 0.0411, 0.6579], ["O", 0.5109, 0.9935, 0.6251], ["La", 0.7545, 0.5478, 0.8646], ["O", 0.4859, 0.4936, 0.6208], ["O", 0.2608, 0.4023, 0.8813], ["O", 0.3465, 0.0562, 0.715], ["O", 0.0443, 0.3716, 0.7713], ["La", 0.3466, 0.5962, 0.6739], ["O", 0.5597, 0.5677, 0.7829], ["O", 0.6123, 0.5007, 0.712], ["O", 0.2849, 0.5526, 0.7234], ["La", 0.7891, 0.1681, 0.7765], ["La", 0.5708, 0.2502, 0.7254], ["O", 0.538, 0.5128, 0.9643], ["O", 0.5489, 0.1391, 0.7696], ["O", 0.8252, 0.65, 0.8126], ["Be", 0.1772, 0.1684, 0.7621], ["O", 0.7447, 0.4626, 0.7715], ["O", 0.0333, 0.0444, 0.7735], ["Be", 0.7333, 0.6144, 0.7823], ["O", 0.1797, 0.3495, 0.6204], ["La", 0.3005, 0.8028, 0.728], ["La", 0.6363, 0.2385, 0.925], ["O", 0.8304, 0.6838, 0.6224], ["O", 0.0134, 0.0104, 0.9086], ["O", 0.4434, 0.1228, 0.8319], ["O", 0.8136, 0.7404, 0.7565], ["O", 0.3482, 0.3647, 0.6665], ["O", 0.8477, 0.1654, 0.6249], ["La", 0.6511, 0.1158, 0.8561], ["La", 0.8584, 0.5773, 0.7284], ["Be", 0.2248, 0.0878, 0.7092], ["O", 0.1002, 0.4269, 0.667], ["O", 0.6747, 0.3677, 0.9667], ["La", 0.988, 0.8967, 0.8133], ["O", 0.412, 0.7498, 0.7689], ["Be", 0.9871, 0.9411, 0.8785], ["O", 0.0829, 0.666, 0.7488], ["O", 0.9915, 0.9985, 0.9646], ["O", 0.243, 0.6601, 0.8985], ["O", 0.507, 0.4531, 0.8446], ["La", 0.941, 0.1742, 0.9309], ["La", 0.2926, 0.4961, 0.7844], ["O", 0.3347, 0.6615, 0.9628], ["La", 0.6782, 0.9646, 0.6656], ["La", 0.3594, 0.2334, 0.8707], ["O", 0.9763, 0.9715, 0.623], ["La", 0.523, 0.3307, 0.7999], ["O", 0.8276, 0.3385, 0.7226], ["O", 0.3851, 0.2715, 0.9201], ["O", 0.5287, 0.7956, 0.6974], ["O", 0.1694, 0.1732, 0.7277], ["La", 0.6409, 0.5347, 0.6622], ["O", 0.6803, 0.8286, 0.6232], ["O", 0.0058, 0.4949, 0.6221], ["Be", 0.6902, 0.5139, 0.953], ["O", 0.1149, 0.9977, 0.8568], ["La", 0.2234, 0.8353, 0.8645], ["O", 0.6616, 0.8427, 0.963], ["La", 0.2216, 0.0486, 0.9396], ["O", 0.2473, 0.7798, 0.6801], ["O", 0.8078, 0.1686, 0.9664], ["O", 0.1597, 0.8244, 0.9636], ["La", 0.455, 0.851, 0.927], ["O", 0.7444, 0.9788, 0.7452], ["Be", 0.1381, 0.477, 0.6329], ["O", 0.6028, 0.1463, 0.6803], ["O", 0.8084, 0.8054, 0.669], ["O", 0.4895, 0.0263, 0.9634], ["O", 0.8386, 0.8029, 0.8729], ["O", 0.1859, 0.8571, 0.622], ["La", 0.9254, 0.962, 0.7275], ["O", 0.1291, 0.0012, 0.6832], ["La", 0.9918, 0.5599, 0.799], ["La", 0.0555, 0.4332, 0.8661], ["O", 0.8565, 0.3516, 0.8309], ["O", 0.2205, 0.5594, 0.8264], ["O", 0.9036, 0.1285, 0.6895], ["O", 0.3415, 0.9878, 0.9042], ["O", 0.7412, 0.5399, 0.9193], ["La", 0.3493, 0.4725, 0.9305], ["O", 0.6835, 0.0551, 0.9061], ["O", 0.997, 0.4845, 0.9664], ["O", 0.304, 0.2786, 0.7799], ["O", 0.294, 0.6279, 0.6239], ["O", 0.8533, 0.5413, 0.6767], ["La", 0.5792, 0.7095, 0.7421], ["O", 0.9978, 0.6199, 0.8709], ["O", 0.1579, 0.3165, 0.9633], ["O", 0.6723, 0.0238, 0.8119], ["Be", 0.3546, 0.3528, 0.6336], ["La", 0.4354, 0.6329, 0.8599], ["La", 0.8327, 0.3284, 0.6598], ["O", 0.6676, 0.3478, 0.6256], ["La", 0.0173, 0.6065, 0.9284], ["O", 0.8302, 0.6612, 0.9658], ["La", 0.4208, 0.9257, 0.8014], ["La", 0.083, 0.1685, 0.6574], ["O", 0.5348, 0.6867, 0.9062], ["La", 0.0542, 0.3564, 0.7214], ["Be", 0.8234, 0.8275, 0.6347]]}, "structure_after_r2scan": {"lattice_angstrom": [[9.228, 5.328, 0.0], [-9.228, 5.328, 0.0], [0.0, 0.0, 46.625]], "sites_fractional": [["Si", 0.9993, 0.4998, 0.5866], ["Si", 0.1729, 0.8374, 0.5869], ["Si", 0.9993, 0.9959, 0.5865], ["Si", 0.1666, 0.3339, 0.5851], ["Si", 0.3269, 0.6596, 0.5884], ["Si", 0.3347, 0.1694, 0.5872], ["Si", 0.501, 0.5001, 0.5865], ["Si", 0.6697, 0.8309, 0.5885], ["Si", 0.5051, 0.9977, 0.5898], ["Si", 0.6664, 0.333, 0.5904], ["Si", 0.8362, 0.6674, 0.5872], ["Si", 0.8363, 0.1646, 0.5896], ["C", 0.1665, 0.6673, 0.5738], ["C", 0.3401, 0.0042, 0.5749], ["C", 0.1658, 0.1647, 0.5741], ["C", 0.3348, 0.4999, 0.5732], ["C", 0.4994, 0.8283, 0.5763], ["C", 0.5021, 0.3335, 0.5744], ["C", 0.6684, 0.6659, 0.5742], ["C", 0.8333, 0.9987, 0.5744], ["C", 0.6694, 0.1668, 0.5762], ["C", 0.8319, 0.4987, 0.5751], ["C", 0.0031, 0.8325, 0.5735], ["C", 0.9985, 0.3321, 0.5737], ["Si", 0.1666, 0.6668, 0.5337], ["Si", 0.3353, 0.0013, 0.5341], ["Si", 0.1663, 0.166, 0.5335], ["Si", 0.3338, 0.5005, 0.5333], ["Si", 0.4998, 0.8321, 0.5346], ["Si", 0.5008, 0.333, 0.5339], ["Si", 0.6669, 0.6666, 0.5337], ["Si", 0.8329, 0.9999, 0.534], ["Si", 0.6672, 0.1669, 0.5349], ["Si", 0.8326, 0.4994, 0.5341], ["Si", 0.0004, 0.8328, 0.5335], ["Si", 0.9988, 0.3325, 0.5336], ["C", 0.1667, 0.5, 0.5204], ["C", 0.3333, 0.8333, 0.5204], ["C", 0.1667, 1.0, 0.5204], ["C", 0.3333, 0.3333, 0.5204], ["C", 0.5, 0.6667, 0.5204], ["C", 0.5, 0.1667, 0.5204], ["C", 0.6667, 0.5, 0.5204], ["C", 0.8333, 0.8333, 0.5204], ["C", 0.6667, 1.0, 0.5204], ["C", 0.8333, 0.3333, 0.5204], ["C", 0.0, 0.6667, 0.5204], ["C", 0.0, 0.1667, 0.5204], ["Si", 0.1667, 0.5, 0.4798], ["Si", 0.3333, 0.8333, 0.4798], ["Si", 0.1667, 1.0, 0.4798], ["Si", 0.3333, 0.3333, 0.4798], ["Si", 0.5, 0.6667, 0.4798], ["Si", 0.5, 0.1667, 0.4798], ["Si", 0.6667, 0.5, 0.4798], ["Si", 0.8333, 0.8333, 0.4798], ["Si", 0.6667, 1.0, 0.4798], ["Si", 0.8333, 0.3333, 0.4798], ["Si", 0.0, 0.6667, 0.4798], ["Si", 0.0, 0.1667, 0.4798], ["C", 0.1667, 0.6667, 0.4662], ["C", 0.3333, 0.0, 0.4662], ["C", 0.1667, 0.1667, 0.4662], ["C", 0.3333, 0.5, 0.4662], ["C", 0.5, 0.8333, 0.4662], ["C", 0.5, 0.3333, 0.4662], ["C", 0.6667, 0.6667, 0.4662], ["C", 0.8333, 0.0, 0.4662], ["C", 0.6667, 0.1667, 0.4662], ["C", 0.8333, 0.5, 0.4662], ["C", 0.0, 0.8333, 0.4662], ["C", 0.0, 0.3333, 0.4662], ["Si", 0.1667, 0.6667, 0.4257], ["Si", 0.3333, 0.0, 0.4257], ["Si", 0.1667, 0.1667, 0.4257], ["Si", 0.3333, 0.5, 0.4257], ["Si", 0.5, 0.8333, 0.4257], ["Si", 0.5, 0.3333, 0.4257], ["Si", 0.6667, 0.6667, 0.4257], ["Si", 0.8333, 0.0, 0.4257], ["Si", 0.6667, 0.1667, 0.4257], ["Si", 0.8333, 0.5, 0.4257], ["Si", 0.0, 0.8333, 0.4257], ["Si", 0.0, 0.3333, 0.4257], ["C", 1.0, 0.5, 0.4124], ["C", 0.1667, 0.8333, 0.4124], ["C", 0.0, 0.0, 0.4124], ["C", 0.1667, 0.3333, 0.4124], ["C", 0.3333, 0.6667, 0.4124], ["C", 0.3333, 0.1667, 0.4124], ["C", 0.5, 0.5, 0.4124], ["C", 0.6667, 0.8333, 0.4124], ["C", 0.5, 1.0, 0.4124], ["C", 0.6667, 0.3333, 0.4124], ["C", 0.8333, 0.6667, 0.4124], ["C", 0.8333, 0.1667, 0.4124], ["Si", 1.0, 0.5, 0.3718], ["Si", 0.1667, 0.8333, 0.3718], ["Si", 0.0, 0.0, 0.3718], ["Si", 0.1667, 0.3333, 0.3718], ["Si", 0.3333, 0.6667, 0.3718], ["Si", 0.3333, 0.1667, 0.3718], ["Si", 0.5, 0.5, 0.3718], ["Si", 0.6667, 0.8333, 0.3718], ["Si", 0.5, 1.0, 0.3718], ["Si", 0.6667, 0.3333, 0.3718], ["Si", 0.8333, 0.6667, 0.3718], ["Si", 0.8333, 0.1667, 0.3718], ["C", 0.1667, 0.6667, 0.3582], ["C", 0.3333, 0.0, 0.3582], ["C", 0.1667, 0.1667, 0.3582], ["C", 0.3333, 0.5, 0.3582], ["C", 0.5, 0.8333, 0.3582], ["C", 0.5, 0.3333, 0.3582], ["C", 0.6667, 0.6667, 0.3582], ["C", 0.8333, 0.0, 0.3582], ["C", 0.6667, 0.1667, 0.3582], ["C", 0.8333, 0.5, 0.3582], ["C", 0.0, 0.8333, 0.3582], ["C", 0.0, 0.3333, 0.3582], ["H", 0.1667, 0.6667, 0.3353], ["H", 0.3333, 0.0, 0.3353], ["H", 0.1667, 0.1667, 0.3353], ["H", 0.3333, 0.5, 0.3353], ["H", 0.5, 0.8333, 0.3353], ["H", 0.5, 0.3333, 0.3353], ["H", 0.6667, 0.6667, 0.3353], ["H", 0.8333, 0.0, 0.3353], ["H", 0.6667, 0.1667, 0.3353], ["H", 0.8333, 0.5, 0.3353], ["H", 0.0, 0.8333, 0.3353], ["H", 0.0, 0.3333, 0.3353], ["Si", 0.9936, 0.4952, 0.9995], ["Si", 0.1583, 0.8245, 0.9999], ["Si", 0.9971, 0.9961, 0.9999], ["Si", 0.1672, 0.3344, 0.9984], ["Si", 0.3319, 0.6671, 0.9971], ["Si", 0.3327, 0.1683, 0.0093], ["Si", 0.5053, 0.5051, 0.9994], ["Si", 0.6673, 0.8355, 0.9976], ["Si", 0.5007, 0.0051, 0.9978], ["Si", 0.6673, 0.3359, 0.0015], ["Si", 0.8311, 0.6656, 0.0016], ["Si", 0.8324, 0.1672, 0.9997], ["C", 0.1651, 0.663, 0.0128], ["C", 0.3299, 0.9978, 0.0127], ["C", 0.1644, 0.1666, 0.0135], ["C", 0.3349, 0.5013, 0.0116], ["C", 0.4987, 0.8357, 0.0112], ["C", 0.4997, 0.3357, 0.0144], ["C", 0.6661, 0.6699, 0.0139], ["C", 0.8326, 0.0001, 0.0129], ["C", 0.6653, 0.1677, 0.0132], ["C", 0.8322, 0.4999, 0.0149], ["C", 0.9982, 0.832, 0.014], ["C", 0.0007, 0.3323, 0.0131], ["Si", 0.166, 0.6652, 0.0534], ["Si", 0.3327, 0.9985, 0.0546], ["Si", 0.1652, 0.1668, 0.0548], ["Si", 0.3337, 0.5012, 0.053], ["Si", 0.5002, 0.8337, 0.0526], ["Si", 0.5008, 0.3348, 0.0552], ["Si", 0.6662, 0.668, 0.0538], ["Si", 0.8325, 0.9992, 0.0534], ["Si", 0.667, 0.1665, 0.0537], ["Si", 0.8338, 0.4998, 0.0544], ["Si", 0.9989, 0.8323, 0.0541], ["Si", 0.0005, 0.3336, 0.0535], ["C", 0.1667, 0.5, 0.0674], ["C", 0.3333, 0.8333, 0.0674], ["C", 0.1667, 1.0, 0.0674], ["C", 0.3333, 0.3333, 0.0674], ["C", 0.5, 0.6667, 0.0674], ["C", 0.5, 0.1667, 0.0674], ["C", 0.6667, 0.5, 0.0674], ["C", 0.8333, 0.8333, 0.0674], ["C", 0.6667, 1.0, 0.0674], ["C", 0.8333, 0.3333, 0.0674], ["C", 0.0, 0.6667, 0.0674], ["C", 0.0, 0.1667, 0.0674], ["Si", 0.1667, 0.5, 0.108], ["Si", 0.3333, 0.8333, 0.108], ["Si", 0.1667, 1.0, 0.108], ["Si", 0.3333, 0.3333, 0.108], ["Si", 0.5, 0.6667, 0.108], ["Si", 0.5, 0.1667, 0.108], ["Si", 0.6667, 0.5, 0.108], ["Si", 0.8333, 0.8333, 0.108], ["Si", 0.6667, 1.0, 0.108], ["Si", 0.8333, 0.3333, 0.108], ["Si", 0.0, 0.6667, 0.108], ["Si", 0.0, 0.1667, 0.108], ["C", 0.1667, 0.6667, 0.1215], ["C", 0.3333, 0.0, 0.1215], ["C", 0.1667, 0.1667, 0.1215], ["C", 0.3333, 0.5, 0.1215], ["C", 0.5, 0.8333, 0.1215], ["C", 0.5, 0.3333, 0.1215], ["C", 0.6667, 0.6667, 0.1215], ["C", 0.8333, 0.0, 0.1215], ["C", 0.6667, 0.1667, 0.1215], ["C", 0.8333, 0.5, 0.1215], ["C", 0.0, 0.8333, 0.1215], ["C", 0.0, 0.3333, 0.1215], ["Si", 0.1667, 0.6667, 0.162], ["Si", 0.3333, 0.0, 0.162], ["Si", 0.1667, 0.1667, 0.162], ["Si", 0.3333, 0.5, 0.162], ["Si", 0.5, 0.8333, 0.162], ["Si", 0.5, 0.3333, 0.162], ["Si", 0.6667, 0.6667, 0.162], ["Si", 0.8333, 0.0, 0.162], ["Si", 0.6667, 0.1667, 0.162], ["Si", 0.8333, 0.5, 0.162], ["Si", 0.0, 0.8333, 0.162], ["Si", 0.0, 0.3333, 0.162], ["C", 1.0, 0.5, 0.1754], ["C", 0.1667, 0.8333, 0.1754], ["C", 0.0, 0.0, 0.1754], ["C", 0.1667, 0.3333, 0.1754], ["C", 0.3333, 0.6667, 0.1754], ["C", 0.3333, 0.1667, 0.1754], ["C", 0.5, 0.5, 0.1754], ["C", 0.6667, 0.8333, 0.1754], ["C", 0.5, 1.0, 0.1754], ["C", 0.6667, 0.3333, 0.1754], ["C", 0.8333, 0.6667, 0.1754], ["C", 0.8333, 0.1667, 0.1754], ["Si", 1.0, 0.5, 0.216], ["Si", 0.1667, 0.8333, 0.216], ["Si", 0.0, 0.0, 0.216], ["Si", 0.1667, 0.3333, 0.216], ["Si", 0.3333, 0.6667, 0.216], ["Si", 0.3333, 0.1667, 0.216], ["Si", 0.5, 0.5, 0.216], ["Si", 0.6667, 0.8333, 0.216], ["Si", 0.5, 1.0, 0.216], ["Si", 0.6667, 0.3333, 0.216], ["Si", 0.8333, 0.6667, 0.216], ["Si", 0.8333, 0.1667, 0.216], ["C", 0.1667, 0.6667, 0.2295], ["C", 0.3333, 0.0, 0.2295], ["C", 0.1667, 0.1667, 0.2295], ["C", 0.3333, 0.5, 0.2295], ["C", 0.5, 0.8333, 0.2295], ["C", 0.5, 0.3333, 0.2295], ["C", 0.6667, 0.6667, 0.2295], ["C", 0.8333, 0.0, 0.2295], ["C", 0.6667, 0.1667, 0.2295], ["C", 0.8333, 0.5, 0.2295], ["C", 0.0, 0.8333, 0.2295], ["C", 0.0, 0.3333, 0.2295], ["H", 0.1667, 0.6667, 0.2525], ["H", 0.3333, 0.0, 0.2525], ["H", 0.1667, 0.1667, 0.2525], ["H", 0.3333, 0.5, 0.2525], ["H", 0.5, 0.8333, 0.2525], ["H", 0.5, 0.3333, 0.2525], ["H", 0.6667, 0.6667, 0.2525], ["H", 0.8333, 0.0, 0.2525], ["H", 0.6667, 0.1667, 0.2525], ["H", 0.8333, 0.5, 0.2525], ["H", 0.0, 0.8333, 0.2525], ["H", 0.0, 0.3333, 0.2525], ["O", 0.4914, 0.8668, 0.8541], ["La", 0.051, 0.7612, 0.6589], ["O", 0.6419, 0.2818, 0.8829], ["La", 0.8034, 0.774, 0.9258], ["O", 0.3322, 0.1892, 0.623], ["O", 0.9969, 0.3677, 0.9114], ["O", 0.1671, 0.8062, 0.812], ["La", 0.3956, 0.0443, 0.6582], ["O", 0.5134, 0.9899, 0.6248], ["La", 0.7921, 0.5357, 0.8639], ["O", 0.4937, 0.4927, 0.6219], ["O", 0.3002, 0.403, 0.8764], ["O", 0.3634, 0.0581, 0.7184], ["O", 0.0639, 0.3726, 0.7716], ["La", 0.3519, 0.6042, 0.6703], ["O", 0.5703, 0.5483, 0.7821], ["O", 0.6266, 0.4825, 0.7126], ["O", 0.3071, 0.5642, 0.721], ["La", 0.8224, 0.1332, 0.7732], ["La", 0.5958, 0.2373, 0.7262], ["O", 0.5319, 0.5055, 0.9647], ["O", 0.5741, 0.1164, 0.7696], ["O", 0.8463, 0.6477, 0.8104], ["Be", 0.1693, 0.158, 0.7653], ["O", 0.7606, 0.4521, 0.7709], ["O", 0.0117, 0.0482, 0.775], ["Be", 0.7474, 0.604, 0.7807], ["O", 0.1666, 0.3458, 0.6201], ["La", 0.3179, 0.8077, 0.7305], ["La", 0.7464, 0.2915, 0.9281], ["O", 0.8431, 0.6873, 0.6225], ["O", 0.0364, 0.9835, 0.9093], ["O", 0.4781, 0.1177, 0.8328], ["O", 0.8207, 0.7269, 0.7542], ["O", 0.3593, 0.3544, 0.6674], ["O", 0.8454, 0.161, 0.6251], ["La", 0.6881, 0.1242, 0.8571], ["La", 0.8742, 0.5684, 0.7274], ["Be", 0.2434, 0.0906, 0.7113], ["O", 0.1038, 0.427, 0.667], ["O", 0.6587, 0.3545, 0.9671], ["La", 0.0029, 0.891, 0.815], ["O", 0.4295, 0.7399, 0.7693], ["Be", 0.0206, 0.9292, 0.8783], ["O", 0.1004, 0.6744, 0.7486], ["O", 0.0091, 0.9994, 0.9652], ["O", 0.2959, 0.6429, 0.8978], ["O", 0.5491, 0.4456, 0.844], ["La", 0.9734, 0.1525, 0.9314], ["La", 0.3108, 0.4883, 0.7863], ["O", 0.328, 0.6629, 0.9617], ["La", 0.7012, 0.9634, 0.666], ["La", 0.392, 0.236, 0.8707], ["O", 0.9884, 0.9782, 0.6219], ["La", 0.5387, 0.3158, 0.7993], ["O", 0.8555, 0.3377, 0.7196], ["O", 0.3701, 0.2606, 0.9194], ["O", 0.5821, 0.7351, 0.6883], ["O", 0.1759, 0.1615, 0.731], ["La", 0.6564, 0.5635, 0.6645], ["O", 0.6934, 0.8279, 0.6238], ["O", 0.0055, 0.4945, 0.6219], ["Be", 0.6853, 0.5051, 0.9533], ["O", 0.1503, 0.0004, 0.8569], ["La", 0.2547, 0.8326, 0.8628], ["O", 0.6715, 0.8389, 0.9625], ["La", 0.2553, 0.0429, 0.941], ["O", 0.2881, 0.795, 0.681], ["O", 0.8262, 0.168, 0.965], ["O", 0.1537, 0.818, 0.9652], ["La", 0.5103, 0.8685, 0.9263], ["O", 0.7376, 0.9487, 0.738], ["Be", 0.1344, 0.4709, 0.6322], ["O", 0.6162, 0.1296, 0.6816], ["O", 0.8546, 0.8266, 0.6684], ["O", 0.491, 0.0202, 0.9631], ["O", 0.8754, 0.7959, 0.8687], ["O", 0.1913, 0.8561, 0.6215], ["La", 0.9365, 0.9479, 0.7232], ["O", 0.1535, 0.0056, 0.6845], ["La", 0.009, 0.5576, 0.7972], ["La", 0.1001, 0.4425, 0.8663], ["O", 0.884, 0.3818, 0.837], ["O", 0.2614, 0.5778, 0.8273], ["O", 0.927, 0.126, 0.69], ["O", 0.3178, 0.925, 0.9091], ["O", 0.7418, 0.5278, 0.9199], ["La", 0.3619, 0.4726, 0.928], ["O", 0.7309, 0.0655, 0.9064], ["O", 0.9747, 0.4825, 0.9651], ["O", 0.3004, 0.256, 0.7844], ["O", 0.2905, 0.6249, 0.6229], ["O", 0.8651, 0.5495, 0.6761], ["La", 0.5829, 0.6813, 0.7388], ["O", 0.0419, 0.6287, 0.8781], ["O", 0.1718, 0.3214, 0.9635], ["O", 0.7154, 0.0258, 0.8127], ["Be", 0.3886, 0.3457, 0.636], ["La", 0.483, 0.6385, 0.8597], ["La", 0.8366, 0.3303, 0.6588], ["O", 0.6662, 0.339, 0.6257], ["La", 0.1157, 0.634, 0.9299], ["O", 0.8192, 0.6525, 0.967], ["La", 0.4599, 0.9179, 0.8029], ["La", 0.1023, 0.1691, 0.6559], ["O", 0.5724, 0.6894, 0.9061], ["La", 0.0804, 0.3562, 0.7198], ["Be", 0.8459, 0.8346, 0.6338]]}, "definitions": "The barrier for holes is the channel's valence edge less the insulator's, and that for electrons is the insulator's conduction edge less the channel's. By our own rule, the glass's valence edge passes over one filled level for every 20 anions, which in oxides usually puts it 0.2 to 0.7 eV under the highest, and with nitrogen can put it further. Its conduction edge passes over up to as many empty levels that are spread over fewer than ten atoms.", "run_times": ["r²SCAN and HSE06 on the channel's crystal (8 atoms): 8 s on 16 vCPUs (Intel Xeon).", "melt, quench and vibrations of the glass with PET-MAD, 6 runs (96 atoms): 1,559 to 2,398 s each on 4 vCPUs (AMD EPYC).", "r²SCAN relaxation of the glass in the DFT code, 6 runs (96 atoms): 263 to 1,312 s each on 16 vCPUs (Intel Xeon).", "levels of the glass in the DFT code, once with HSE06 and twice with dielectric-dependent PBE0, 6 runs (96 atoms): 370 to 572 s each on 16 vCPUs (Intel Xeon).", "melt and quench of the insulator on the channel with PET-MAD, 10 runs (276 atoms): 1,299 to 2,376 s each on 16 vCPUs (AMD EPYC).", "r²SCAN relaxation of the stack in the DFT code, 10 runs (372 atoms): 237 to 580 s each on 16 vCPUs (Intel Xeon)."]}